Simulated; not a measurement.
{"formula": "Ce8Sb2S15", "space_group": "I4_1cd", "property": "a calculation that gave no result", "of": "relaxed structure and ground state", "method": {"name": "BLYP", "program": "dft", "in_general": "The crystal is relaxed with density functional theory in a plane-wave PAW code, using BLYP, a GGA functional, with spin. DFT starts from a learned potential's guess (PET-MAD or PET-OMat) where that lies near the starting structure, and from the starting structure too where the guess goes far. A few collinear magnetic orders are tried wherever a moment survives, and the relaxation keeps the starting symmetry unless such an order lowers it. All this is at 0 K, for perfectly ordered crystals, without zero-point energy, spin–orbit coupling, a Hubbard U or long-range dispersion forces."}, "notes": ["Its times may leave out other runs that it had begun."], "structure": {"relaxed_in": null, "starting_structure": "a measured one from the Crystallography Open Database", "before_relaxation": {"space_group": "I4_1cd", "cell": {"a": 15.787, "c": 19.799}, "sites": [["Ce", "16b", 0.0189, 0.1498, 0], ["Ce", "16b", 0.0196, 0.3455, 0.8804], ["Ce", "16b", 0.1383, 0.2067, 0.248], ["Ce", "16b", 0.1424, 0.3506, 0.0671], ["Sb", "16b", 0.1028, 0.2844, 0.6651], ["S", "8a", 0, 0, 0.0689], ["S", "16b", 0.0235, 0.1714, 0.3612], ["S", "16b", 0.0267, 0.3267, 0.5164], ["S", "16b", 0.0367, 0.3487, 0.1914], ["S", "16b", 0.038, 0.1475, 0.6945], ["S", "16b", 0.1569, 0.1666, 0.1011], ["S", "16b", 0.1589, 0.2464, 0.9411], ["S", "16b", 0.1606, 0.3267, 0.7778]]}}, "notes_on_the_results": {"notes": ["It was stopped before it finished."]}, "run_times": {"this_calculation": ["The learned potential PET-MAD, first guess at the structure, which DFT may not use (100 atoms): 19 s on 4 vCPUs (AMD EPYC).", "BLYP single point, with its SCF unconverged, 75 runs (100 atoms, spin-polarised): from 31 min to 3.5 h (both of those: 16 k-points, light settings) on 16 vCPUs, summing to 164 h.", "BLYP single point, 13 runs (100 atoms, spin-polarised): from 57 min (4 k-points) to 4.2 h (45 k-points) on 32 vCPUs, summing to 31 h.", "BLYP single point, 3 runs (100 atoms, 16 k-points, light settings): from 5.8 min to 1.7 h (spin-polarised) on 16 vCPUs (Intel Xeon), summing to 3.1 h.", "BLYP relaxation, with its SCF unconverged, 2 runs (100 atoms, spin-polarised): 24 min (2×2×2 k-mesh) and 32 min (16 k-points) on 16 vCPUs (AMD EPYC).", "BLYP relaxation, 2 runs (100 atoms, spin-polarised): 1.9 h (2×2×2 k-mesh, 4 steps) and 4.5 h (16 k-points, 11 steps) on 32 vCPUs (AMD EPYC).", "BLYP single point, out of memory, 3 runs (100 atoms, 16 k-points, spin-polarised, light settings): 3 to 6 s each on 32 vCPUs, summing to 12 s.", "Together these used 3893 vCPU-hours."]}}